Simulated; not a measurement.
{"formula": "V3Fe2Pt3", "space_group": "Immm", "property": "magnetic ground state among collinear orders", "method": {"name": "r²SCAN", "program": "dft", "known_error": "On metals of V to Ni other than oxides and halides in our tests, it told rightly whether a magnet has a net moment or is an antiferromagnet in 82 of 96, made strong magnets' net moments 14% too large on average, and gave moments to 13 of 22 that have no magnetic order. Its competing phases and elements may have used any of our builds. Put on one zero, their energies agreed within 0.13 meV per atom in nine of ten, but about one magnetic run in fifty ended in another state."}, "notes": ["The moments are spins alone, and a site's is that within a sphere whose radius is about 0.4 of its atom's shortest bond.", "A label such as V1 counts that element's sites, in the structure's order.", "The values with spin–orbit coupling rest on a further run, with no atom moved and the spins started along c. All the others leave it out.", "Moments that are too large can reverse the polarisation's sign, as they do in iron.", "r²SCAN puts the magnetic metals Cr, Fe and Co too low in energy beside many of their compounds, so one that has been made can seem unstable, most of all where that element is among its competing phases.", "In our tests r²SCAN made most magnetic metals' net moments too large, a few by over half. A weak moment can be several times too large, and even a large one may not be real.", "r²SCAN's large moments on V made several metals' volumes over 5% too large in our tests."], "caution": "Some of these results are doubtful; see the notes after them.", "values": {"magnetic_order": "ferrimagnetic", "kind_of_order_is_decided_in_this_method": true, "net_moment_μB_per_formula_unit": 3.79, "magnetisation_T": 0.4, "site_moments_μB": {"V1": 1.43, "V2": -1.66, "Fe": 2.95, "Pt1": 0.09, "Pt2": 0.1}, "spin_polarisation_at_fermi_level_percent": -5, "with_spin_orbit": {"sizes_of_spin_moments_μB": {"V": {"from": 1.41, "to": 1.64}, "Fe": 2.94}, "net_spin_moment_μB_per_formula_unit": 3.79}, "without_it_on_the_same_k_points": {"sizes_of_spin_moments_μB": {"V": {"from": 1.44, "to": 1.66}, "Fe": 2.94}, "net_spin_moment_μB_per_formula_unit": 3.79}, "list_of_orders": [{"order": "the ground state's order (spins opposed in all of the Fe–V2 pairs at 2.55 Å, all at 2.58 Å, all of the V1–V2 pairs at 2.83 Å and none of the Fe–V1 pairs at 3.71 Å)", "energy_meV_per_magnetic_atom": 0}, {"order": "spins opposed in half of the Fe–V2 pairs at 2.55 Å, all at 2.58 Å, all of the V1–V2 pairs at 2.83 Å and none of the Fe–V1 pairs at 3.71 Å", "energy_meV_per_magnetic_atom": 59}, {"order": "spins opposed in all of the Fe–V2 pairs at 2.55 Å, all at 2.58 Å, none of the V1–V2 pairs at 2.83 Å and all of the Fe–V1 pairs at 3.71 Å", "energy_meV_per_magnetic_atom": 60}]}, "structure": {"cell": {"a": 3.816, "b": 3.932, "c": 14.858}, "sites": [["V", "2a", 0, 0, 0], ["V", "4j", 0.5, 0, 0.3631], ["Fe", "4i", 0, 0, 0.2496], ["Pt", "2c", 0.5, 0.5, 0], ["Pt", "4j", 0.5, 0, 0.1277]], "relaxed_in": "r²SCAN", "starting_structure": "a calculated one from the Alexandria database"}, "ground_state": {"method": "r²SCAN", "program": "dft", "energy_above_hull_meV_per_atom": 77}, "notes_on_the_results": {"notes": ["By their coarse meshes of k-points, the list's energies can be several meV off.", "The polarisation is averaged over about 0.1 eV, and is negative since it favours the minority spin.", "Spins are opposed in all of the Fe–V2 pairs at 2.55 Å and in all at 2.58 Å.", "This is the lowest state found from 26 collinear starts. The list's distances and energies, per V or Fe atom, are from rougher runs with fewer k-points, on the structure relaxed from parallel spins. Some spins of a parallel start turned over by themselves, so there is no relaxed parallel state to compare with. The list leaves out further states, from +85 up."]}}